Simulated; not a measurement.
{"material": "amorphous Sc₀.₇Nb₀.₃O₁.₈ on GaN", "family": "amorphous insulators on GaN and silicon carbide", "design": {"channel": "GaN", "host": "Sc", "guest": "Nb", "share": 0.3, "nitrogen": 0}, "what": "one periodic stack of amorphous Sc₀.₇Nb₀.₃O₁.₈ and GaN(0001), with two interfaces", "formula": "Ga120Nb12Sc28H18N120O81", "method": "Quenched from the melt with the learned potential PET-MAD, and partly relaxed in r²SCAN with the channel's inner planes held. The barriers use this stack's line-up, HSE06 edges for the channel, and dielectric-dependent PBE0 edges for the vibrating glass. The channel is two mirrored halves, whose backs are capped with hydrogen and face each other across a gap.", "check_against_measurements": {"summary": "Barriers for holes were compared with 18 photoemission values from three groups, mostly of simple oxides on GaN. A change of insulator within one group's values was 0.63 eV off, against 1.03 eV for predicting no change, but among the metal oxides alone it was hardly better than predicting no change. Barriers for electrons failed the same check (1.6 eV off, no better than no change), and oxynitrides, the interface's own dipole and the other properties are unchecked.", "properties": {"barrier for holes": {"bar": "missed, with an error in a change of 0.63 eV, where 0.5 was allowed and predicting no change gives 1.03", "least_change_taken_as_resolved": "0.65 eV"}}, "failed": {"barrier for electrons": "an error in a change of 1.63 eV, against a bar of 0.50 and 1.60 for predicting no change"}}, "known_limit": "Against 12 measured cases on GaN and SiC, ten of this method's conduction edges were within about 0.8 eV, as often high as low. MgO's was about 3 eV too low, and that of an oxide of Al and Ti 1.5 eV too high. So a change in the barrier for electrons between insulators was no better than predicting none.", "caveats": ["By our own rule, a cell is partly crystallised if its cations' strongest Bragg peak is over half a perfect crystal's. Glassy ones have 0.15 to 0.4 of it, and some lie between.", "The hybrid's gaps of these glasses can miss those of real films by about 2 eV either way. Silica's is 9.9 eV against a measured 8.9 (Afanas'ev and Stesmans, 2000), and MgO's barriers on GaN are 2.3 eV for holes and 0.1 for electrons, against a measured 1.2 and 2.8 (Supardan and colleagues, 2019)."], "quench_ps": 13.8, "partly_crystallised": false, "strongest_bragg_peak_of_the_cations": 0.435, "barriers_ev": {"electrons": 0.994, "holes": 1.3}, "r2scan_gap_at_one_k_point_ev": 2.392, "largest_force_left_ev_angstrom": 0.121, "structure_from_learned_potential": {"lattice_angstrom": [[9.567, 5.524, 0.0], [-9.567, 5.524, 0.0], [0.0, 0.0, 49.256]], "sites_fractional": [["Ga", 0.0005, 0.5043, 0.5724], ["Ga", 0.1676, 0.8345, 0.5703], ["Ga", 0.0012, 0.0024, 0.5676], ["Ga", 0.17, 0.3372, 0.5701], ["Ga", 0.3379, 0.6704, 0.5714], ["Ga", 0.3321, 0.169, 0.5691], ["Ga", 0.5003, 0.5006, 0.5675], ["Ga", 0.6705, 0.8354, 0.5693], ["Ga", 0.5019, 0.0015, 0.5688], ["Ga", 0.6683, 0.3358, 0.5689], ["Ga", 0.8363, 0.6729, 0.5673], ["Ga", 0.8324, 0.1678, 0.5716], ["N", 0.1702, 0.6682, 0.5578], ["N", 0.3336, 0.002, 0.5567], ["N", 0.1679, 0.1718, 0.5558], ["N", 0.3343, 0.5028, 0.5568], ["N", 0.503, 0.8343, 0.5566], ["N", 0.5001, 0.3339, 0.5564], ["N", 0.6665, 0.6677, 0.5557], ["N", 0.8336, 0.0027, 0.5566], ["N", 0.6678, 0.1692, 0.5566], ["N", 0.8347, 0.5031, 0.5566], ["N", 0.0045, 0.8377, 0.5556], ["N", 0.0014, 0.3368, 0.5587], ["Ga", 0.1671, 0.6665, 0.5178], ["Ga", 0.333, 0.9999, 0.5171], ["Ga", 0.1672, 0.1679, 0.5166], ["Ga", 0.3328, 0.5005, 0.517], ["Ga", 0.5, 0.8328, 0.5171], ["Ga", 0.5, 0.333, 0.5167], ["Ga", 0.6667, 0.6672, 0.5164], ["Ga", 0.8329, 0.0006, 0.517], ["Ga", 0.6671, 0.1668, 0.5171], ["Ga", 0.8341, 0.5001, 0.517], ["Ga", 0.0014, 0.8342, 0.5164], ["Ga", 0.0001, 0.334, 0.5181], ["N", 0.0, 0.5, 0.5039], ["N", 0.1667, 0.8333, 0.5039], ["N", 0.0, 0.0, 0.5039], ["N", 0.1667, 0.3333, 0.5039], ["N", 0.3333, 0.6667, 0.5039], ["N", 0.3333, 0.1667, 0.5039], ["N", 0.5, 0.5, 0.5039], ["N", 0.6667, 0.8333, 0.5039], ["N", 0.5, 0.0, 0.5039], ["N", 0.6667, 0.3333, 0.5039], ["N", 0.8333, 0.6667, 0.5039], ["N", 0.8333, 0.1667, 0.5039], ["Ga", 0.0, 0.5, 0.4642], ["Ga", 0.1667, 0.8333, 0.4642], ["Ga", 0.0, 0.0, 0.4642], ["Ga", 0.1667, 0.3333, 0.4642], ["Ga", 0.3333, 0.6667, 0.4642], ["Ga", 0.3333, 0.1667, 0.4642], ["Ga", 0.5, 0.5, 0.4642], ["Ga", 0.6667, 0.8333, 0.4642], ["Ga", 0.5, 0.0, 0.4642], ["Ga", 0.6667, 0.3333, 0.4642], ["Ga", 0.8333, 0.6667, 0.4642], ["Ga", 0.8333, 0.1667, 0.4642], ["N", 0.1667, 0.6667, 0.4512], ["N", 0.3333, 1.0, 0.4512], ["N", 0.1667, 0.1667, 0.4512], ["N", 0.3333, 0.5, 0.4512], ["N", 0.5, 0.8333, 0.4512], ["N", 0.5, 0.3333, 0.4512], ["N", 0.6667, 0.6667, 0.4512], ["N", 0.8333, 1.0, 0.4512], ["N", 0.6667, 0.1667, 0.4512], ["N", 0.8333, 0.5, 0.4512], ["N", 0.0, 0.8333, 0.4512], ["N", 1.0, 0.3333, 0.4512], ["Ga", 0.1667, 0.6667, 0.4114], ["Ga", 0.3333, 1.0, 0.4114], ["Ga", 0.1667, 0.1667, 0.4114], ["Ga", 0.3333, 0.5, 0.4114], ["Ga", 0.5, 0.8333, 0.4114], ["Ga", 0.5, 0.3333, 0.4114], ["Ga", 0.6667, 0.6667, 0.4114], ["Ga", 0.8333, 1.0, 0.4114], ["Ga", 0.6667, 0.1667, 0.4114], ["Ga", 0.8333, 0.5, 0.4114], ["Ga", 0.0, 0.8333, 0.4114], ["Ga", 1.0, 0.3333, 0.4114], ["N", 0.0, 0.5, 0.3985], ["N", 0.1667, 0.8333, 0.3985], ["N", 0.0, 0.0, 0.3985], ["N", 0.1667, 0.3333, 0.3985], ["N", 0.3333, 0.6667, 0.3985], ["N", 0.3333, 0.1667, 0.3985], ["N", 0.5, 0.5, 0.3985], ["N", 0.6667, 0.8333, 0.3985], ["N", 0.5, 0.0, 0.3985], ["N", 0.6667, 0.3333, 0.3985], ["N", 0.8333, 0.6667, 0.3985], ["N", 0.8333, 0.1667, 0.3985], ["Ga", 0.0, 0.5, 0.3587], ["Ga", 0.1667, 0.8333, 0.3587], ["Ga", 0.0, 0.0, 0.3587], ["Ga", 0.1667, 0.3333, 0.3587], ["Ga", 0.3333, 0.6667, 0.3587], ["Ga", 0.3333, 0.1667, 0.3587], ["Ga", 0.5, 0.5, 0.3587], ["Ga", 0.6667, 0.8333, 0.3587], ["Ga", 0.5, 0.0, 0.3587], ["Ga", 0.6667, 0.3333, 0.3587], ["Ga", 0.8333, 0.6667, 0.3587], ["Ga", 0.8333, 0.1667, 0.3587], ["N", 0.1667, 0.6667, 0.3457], ["N", 0.3333, 1.0, 0.3457], ["N", 0.1667, 0.1667, 0.3457], ["N", 0.3333, 0.5, 0.3457], ["N", 0.5, 0.8333, 0.3457], ["N", 0.5, 0.3333, 0.3457], ["N", 0.6667, 0.6667, 0.3457], ["N", 0.8333, 1.0, 0.3457], ["N", 0.6667, 0.1667, 0.3457], ["N", 0.8333, 0.5, 0.3457], ["N", 0.0, 0.8333, 0.3457], ["N", 1.0, 0.3333, 0.3457], ["H", 0.3333, 1.0, 0.325], ["H", 0.1667, 0.1667, 0.325], ["H", 0.3333, 0.5, 0.325], ["H", 0.5, 0.8333, 0.325], ["H", 0.6667, 0.6667, 0.325], ["H", 0.6667, 0.1667, 0.325], ["H", 0.8333, 0.5, 0.325], ["H", 0.0, 0.8333, 0.325], ["H", 1.0, 0.3333, 0.325], ["Ga", 0.998, 0.4988, 0.9993], ["Ga", 0.1664, 0.8364, 0.999], ["Ga", 0.9988, 0.0002, 0.0009], ["Ga", 0.1655, 0.3343, 0.0003], ["Ga", 0.3298, 0.6672, 0.9996], ["Ga", 0.3352, 0.1684, 0.9996], ["Ga", 0.4981, 0.5008, 0.0015], ["Ga", 0.6638, 0.8335, 0.0011], ["Ga", 0.4999, 0.9992, 0.0002], ["Ga", 0.6643, 0.3346, 0.9995], ["Ga", 0.8318, 0.6658, 0.0007], ["Ga", 0.8344, 0.1711, 0.0014], ["N", 0.1625, 0.6677, 0.0123], ["N", 0.3326, 0.001, 0.0127], ["N", 0.168, 0.168, 0.0123], ["N", 0.3311, 0.5012, 0.0129], ["N", 0.4967, 0.8321, 0.0137], ["N", 0.4987, 0.3338, 0.0136], ["N", 0.6656, 0.6671, 0.0131], ["N", 0.8319, 0.0016, 0.0136], ["N", 0.6651, 0.1683, 0.0126], ["N", 0.8323, 0.4986, 0.013], ["N", 0.9998, 0.8334, 0.0133], ["N", 0.001, 0.3364, 0.0138], ["Ga", 0.166, 0.6668, 0.0522], ["Ga", 0.3331, 1.0, 0.0524], ["Ga", 0.1674, 0.1671, 0.0524], ["Ga", 0.3328, 0.5004, 0.0526], ["Ga", 0.4993, 0.833, 0.0529], ["Ga", 0.5, 0.3329, 0.0528], ["Ga", 0.6668, 0.6668, 0.0529], ["Ga", 0.8333, 0.0003, 0.053], ["Ga", 0.6663, 0.1671, 0.0525], ["Ga", 0.8334, 0.4994, 0.0525], ["Ga", 0.0004, 0.8332, 0.0527], ["Ga", 0.0004, 0.3343, 0.053], ["N", 0.0, 0.5, 0.0657], ["N", 0.1667, 0.8333, 0.0657], ["N", 0.0, 0.0, 0.0657], ["N", 0.1667, 0.3333, 0.0657], ["N", 0.3333, 0.6667, 0.0657], ["N", 0.3333, 0.1667, 0.0657], ["N", 0.5, 0.5, 0.0657], ["N", 0.6667, 0.8333, 0.0657], ["N", 0.5, 0.0, 0.0657], ["N", 0.6667, 0.3333, 0.0657], ["N", 0.8333, 0.6667, 0.0657], ["N", 0.8333, 0.1667, 0.0657], ["Ga", 0.0, 0.5, 0.1055], ["Ga", 0.1667, 0.8333, 0.1055], ["Ga", 0.0, 0.0, 0.1055], ["Ga", 0.1667, 0.3333, 0.1055], ["Ga", 0.3333, 0.6667, 0.1055], ["Ga", 0.3333, 0.1667, 0.1055], ["Ga", 0.5, 0.5, 0.1055], ["Ga", 0.6667, 0.8333, 0.1055], ["Ga", 0.5, 0.0, 0.1055], ["Ga", 0.6667, 0.3333, 0.1055], ["Ga", 0.8333, 0.6667, 0.1055], ["Ga", 0.8333, 0.1667, 0.1055], ["N", 0.1667, 0.6667, 0.1185], ["N", 0.3333, 1.0, 0.1185], ["N", 0.1667, 0.1667, 0.1185], ["N", 0.3333, 0.5, 0.1185], ["N", 0.5, 0.8333, 0.1185], ["N", 0.5, 0.3333, 0.1185], ["N", 0.6667, 0.6667, 0.1185], ["N", 0.8333, 1.0, 0.1185], ["N", 0.6667, 0.1667, 0.1185], ["N", 0.8333, 0.5, 0.1185], ["N", 0.0, 0.8333, 0.1185], ["N", 1.0, 0.3333, 0.1185], ["Ga", 0.1667, 0.6667, 0.1582], ["Ga", 0.3333, 1.0, 0.1582], ["Ga", 0.1667, 0.1667, 0.1582], ["Ga", 0.3333, 0.5, 0.1582], ["Ga", 0.5, 0.8333, 0.1582], ["Ga", 0.5, 0.3333, 0.1582], ["Ga", 0.6667, 0.6667, 0.1582], ["Ga", 0.8333, 1.0, 0.1582], ["Ga", 0.6667, 0.1667, 0.1582], ["Ga", 0.8333, 0.5, 0.1582], ["Ga", 0.0, 0.8333, 0.1582], ["Ga", 1.0, 0.3333, 0.1582], ["N", 0.0, 0.5, 0.1712], ["N", 0.1667, 0.8333, 0.1712], ["N", 0.0, 0.0, 0.1712], ["N", 0.1667, 0.3333, 0.1712], ["N", 0.3333, 0.6667, 0.1712], ["N", 0.3333, 0.1667, 0.1712], ["N", 0.5, 0.5, 0.1712], ["N", 0.6667, 0.8333, 0.1712], ["N", 0.5, 0.0, 0.1712], ["N", 0.6667, 0.3333, 0.1712], ["N", 0.8333, 0.6667, 0.1712], ["N", 0.8333, 0.1667, 0.1712], ["Ga", 0.0, 0.5, 0.2109], ["Ga", 0.1667, 0.8333, 0.2109], ["Ga", 0.0, 0.0, 0.2109], ["Ga", 0.1667, 0.3333, 0.2109], ["Ga", 0.3333, 0.6667, 0.2109], ["Ga", 0.3333, 0.1667, 0.2109], ["Ga", 0.5, 0.5, 0.2109], ["Ga", 0.6667, 0.8333, 0.2109], ["Ga", 0.5, 0.0, 0.2109], ["Ga", 0.6667, 0.3333, 0.2109], ["Ga", 0.8333, 0.6667, 0.2109], ["Ga", 0.8333, 0.1667, 0.2109], ["N", 0.1667, 0.6667, 0.2239], ["N", 0.3333, 1.0, 0.2239], ["N", 0.1667, 0.1667, 0.2239], ["N", 0.3333, 0.5, 0.2239], ["N", 0.5, 0.8333, 0.2239], ["N", 0.5, 0.3333, 0.2239], ["N", 0.6667, 0.6667, 0.2239], ["N", 0.8333, 1.0, 0.2239], ["N", 0.6667, 0.1667, 0.2239], ["N", 0.8333, 0.5, 0.2239], ["N", 0.0, 0.8333, 0.2239], ["N", 1.0, 0.3333, 0.2239], ["H", 0.3333, 1.0, 0.2446], ["H", 0.1667, 0.1667, 0.2446], ["H", 0.3333, 0.5, 0.2446], ["H", 0.5, 0.8333, 0.2446], ["H", 0.6667, 0.6667, 0.2446], ["H", 0.6667, 0.1667, 0.2446], ["H", 0.8333, 0.5, 0.2446], ["H", 0.0, 0.8333, 0.2446], ["H", 1.0, 0.3333, 0.2446], ["O", 0.8562, 0.1834, 0.9641], ["Sc", 0.1655, 0.6713, 0.9362], ["O", 0.6708, 0.8848, 0.7263], ["O", 0.5224, 0.4091, 0.659], ["O", 0.1578, 0.8379, 0.608], ["O", 0.1593, 0.9533, 0.8059], ["O", 0.1409, 0.3604, 0.7183], ["O", 0.3744, 0.3388, 0.9126], ["O", 0.335, 0.8369, 0.9204], ["O", 0.5628, 0.8647, 0.8274], ["O", 0.766, 0.5757, 0.6452], ["O", 0.6588, 0.498, 0.9179], ["Sc", 0.4414, 0.2639, 0.877], ["Sc", 0.8272, 0.4975, 0.9382], ["Sc", 0.9778, 0.8202, 0.9425], ["O", 0.8209, 0.3187, 0.9172], ["O", 0.9921, 0.6696, 0.9212], ["O", 0.3524, 0.6594, 0.8671], ["Nb", 0.673, 0.1686, 0.8987], ["Nb", 0.5099, 0.8779, 0.7386], ["O", 0.6819, 0.2702, 0.8031], ["Sc", 0.981, 0.6766, 0.627], ["O", 0.8738, 0.2999, 0.7523], ["Sc", 0.3315, 0.515, 0.6352], ["O", 0.4916, 0.9862, 0.963], ["O", 0.6243, 0.2465, 0.8664], ["Sc", 0.6663, 0.6799, 0.9061], ["Sc", 0.9832, 0.2197, 0.8421], ["Nb", 0.6619, 0.6507, 0.6257], ["O", 0.3934, 0.76, 0.7051], ["Sc", 0.4421, 0.7421, 0.7957], ["O", 0.3165, 0.9013, 0.7526], ["Nb", 0.4047, 0.3293, 0.6898], ["O", 0.1454, 0.4834, 0.9174], ["O", 0.3197, 0.6774, 0.9626], ["O", 0.4278, 0.475, 0.7111], ["O", 0.2378, 0.5869, 0.6608], ["O", 0.1692, 0.3875, 0.8611], ["O", 0.394, 0.2833, 0.8309], ["Sc", 0.4983, 0.0347, 0.6795], ["O", 0.2694, 0.1007, 0.8708], ["O", 0.3651, 0.6674, 0.6088], ["O", 0.5419, 0.0448, 0.7205], ["O", 0.4884, 0.6668, 0.914], ["Nb", 0.6503, 0.3525, 0.6432], ["O", 0.9686, 0.1639, 0.9177], ["O", 0.6592, 0.344, 0.6065], ["O", 0.6695, 0.8186, 0.6074], ["O", 0.8418, 0.7151, 0.604], ["O", 0.5042, 0.1598, 0.6495], ["Sc", 0.1164, 0.941, 0.6842], ["Nb", 0.3059, 0.9426, 0.7906], ["O", 0.6583, 0.3574, 0.9622], ["Sc", 0.3065, 0.5589, 0.7222], ["O", 0.6625, 0.9998, 0.6626], ["O", 0.3884, 0.5512, 0.8109], ["Nb", 0.4933, 0.3549, 0.9412], ["Sc", 0.3132, 0.4997, 0.8942], ["O", 0.9782, 0.9803, 0.964], ["O", 0.9874, 0.5305, 0.6085], ["O", 0.3751, 0.8729, 0.6541], ["Sc", 0.3629, 0.0079, 0.9399], ["Sc", 0.0857, 0.2028, 0.6903], ["O", 0.3937, 0.1485, 0.7693], ["Sc", 0.7812, 0.9825, 0.6942], ["O", 0.4791, 0.4768, 0.964], ["Sc", 0.3304, 0.9997, 0.6255], ["O", 0.9921, 0.4856, 0.9607], ["Nb", 0.5214, 0.8179, 0.8634], ["Nb", 0.2243, 0.7186, 0.6819], ["O", 0.2047, 0.3446, 0.6087], ["Sc", 0.5181, 0.8472, 0.6295], ["Sc", 0.7547, 0.174, 0.7797], ["O", 0.5771, 0.9543, 0.7741], ["O", 0.5425, 0.6784, 0.6496], ["Sc", 0.3711, 0.0808, 0.7299], ["O", 0.6855, 0.8118, 0.874], ["O", 0.89, 0.1897, 0.6958], ["O", 0.3641, 0.178, 0.9614], ["O", 0.812, 0.1629, 0.6079], ["O", 0.5002, 0.2405, 0.7034], ["O", 0.4471, 0.06, 0.8166], ["O", 0.1682, 0.8527, 0.9604], ["Sc", 0.8311, 0.1819, 0.6455], ["O", 0.5293, 0.984, 0.8721], ["O", 0.0756, 0.7455, 0.667], ["Sc", 0.8252, 0.0035, 0.9464], ["O", 0.1522, 0.2439, 0.8197], ["O", 0.0044, 0.1639, 0.6501], ["O", 0.1416, 0.3318, 0.963], ["O", 0.656, 0.8451, 0.9638], ["O", 0.8407, 0.66, 0.9635], ["O", 0.1871, 0.0404, 0.6502], ["Sc", 0.4865, 0.8154, 0.9407], ["Sc", 0.4989, 0.2501, 0.8012], ["O", 0.8053, 0.1529, 0.8696], ["O", 0.5162, 0.5117, 0.6064], ["O", 0.0197, 0.0388, 0.6045], ["O", 0.8424, 0.8602, 0.9174], ["O", 0.4049, 0.6843, 0.7552], ["O", 0.4798, 0.9747, 0.6057], ["O", 0.3127, 0.1597, 0.6066], ["O", 0.8266, 0.1544, 0.8154], ["O", 0.5116, 0.1781, 0.9148], ["O", 0.29, 0.7761, 0.8027], ["Nb", 0.013, 0.3245, 0.9386], ["O", 0.9874, 0.0537, 0.8567], ["Sc", 0.6461, 0.1225, 0.8369], ["Sc", 0.1696, 0.0798, 0.8375], ["Sc", 0.9662, 0.368, 0.7186], ["O", 0.2587, 0.3208, 0.6631], ["O", 0.4386, 0.4611, 0.867], ["O", 0.9578, 0.978, 0.6927], ["Sc", 0.8539, 0.0069, 0.8868], ["Nb", 0.1488, 0.1636, 0.6277], ["O", 0.6794, 0.0115, 0.9163], ["Nb", 0.314, 0.4088, 0.836], ["O", 0.2356, 0.1511, 0.7051], ["O", 0.1238, 0.5869, 0.7103], ["O", 0.7891, 0.3323, 0.6596], ["O", 0.2846, 0.9319, 0.6975]]}, "structure_after_r2scan": {"lattice_angstrom": [[9.567, 5.524, 0.0], [-9.567, 5.524, 0.0], [0.0, 0.0, 49.256]], "sites_fractional": [["Ga", 0.9994, 0.5032, 0.5721], ["Ga", 0.1665, 0.833, 0.5701], ["Ga", 0.0006, 0.0014, 0.5676], ["Ga", 0.1696, 0.3357, 0.5703], ["Ga", 0.3367, 0.6686, 0.5715], ["Ga", 0.3319, 0.1672, 0.5692], ["Ga", 0.5002, 0.4996, 0.5677], ["Ga", 0.6699, 0.8343, 0.5696], ["Ga", 0.5012, 0.9995, 0.5692], ["Ga", 0.6676, 0.3349, 0.5691], ["Ga", 0.8354, 0.672, 0.5673], ["Ga", 0.8317, 0.1668, 0.572], ["N", 0.1697, 0.6671, 0.5577], ["N", 0.3335, 0.0006, 0.5568], ["N", 0.168, 0.1706, 0.5559], ["N", 0.3341, 0.5015, 0.557], ["N", 0.5024, 0.8328, 0.5568], ["N", 0.4994, 0.3328, 0.5565], ["N", 0.6656, 0.6669, 0.5557], ["N", 0.8331, 0.0018, 0.5568], ["N", 0.667, 0.168, 0.5569], ["N", 0.8335, 0.5022, 0.5566], ["N", 0.0038, 0.8369, 0.5556], ["N", 0.001, 0.3354, 0.5588], ["Ga", 0.1672, 0.6665, 0.5178], ["Ga", 0.3331, 0.9998, 0.5172], ["Ga", 0.1673, 0.1679, 0.5167], ["Ga", 0.3328, 0.5004, 0.5171], ["Ga", 0.5, 0.8327, 0.5173], ["Ga", 0.4999, 0.3329, 0.5168], ["Ga", 0.6666, 0.6672, 0.5164], ["Ga", 0.8328, 0.0006, 0.5172], ["Ga", 0.6669, 0.1666, 0.5173], ["Ga", 0.8338, 0.5001, 0.5171], ["Ga", 0.0013, 0.8341, 0.5164], ["Ga", 0.9999, 0.3337, 0.5182], ["N", 0.0, 0.5, 0.5039], ["N", 0.1667, 0.8333, 0.5039], ["N", 0.0, 0.0, 0.5039], ["N", 0.1667, 0.3333, 0.5039], ["N", 0.3333, 0.6667, 0.5039], ["N", 0.3333, 0.1667, 0.5039], ["N", 0.5, 0.5, 0.5039], ["N", 0.6667, 0.8333, 0.5039], ["N", 0.5, 0.0, 0.5039], ["N", 0.6667, 0.3333, 0.5039], ["N", 0.8333, 0.6667, 0.5039], ["N", 0.8333, 0.1667, 0.5039], ["Ga", 0.0, 0.5, 0.4642], ["Ga", 0.1667, 0.8333, 0.4642], ["Ga", 0.0, 0.0, 0.4642], ["Ga", 0.1667, 0.3333, 0.4642], ["Ga", 0.3333, 0.6667, 0.4642], ["Ga", 0.3333, 0.1667, 0.4642], ["Ga", 0.5, 0.5, 0.4642], ["Ga", 0.6667, 0.8333, 0.4642], ["Ga", 0.5, 0.0, 0.4642], ["Ga", 0.6667, 0.3333, 0.4642], ["Ga", 0.8333, 0.6667, 0.4642], ["Ga", 0.8333, 0.1667, 0.4642], ["N", 0.1667, 0.6667, 0.4512], ["N", 0.3333, 1.0, 0.4512], ["N", 0.1667, 0.1667, 0.4512], ["N", 0.3333, 0.5, 0.4512], ["N", 0.5, 0.8333, 0.4512], ["N", 0.5, 0.3333, 0.4512], ["N", 0.6667, 0.6667, 0.4512], ["N", 0.8333, 1.0, 0.4512], ["N", 0.6667, 0.1667, 0.4512], ["N", 0.8333, 0.5, 0.4512], ["N", 0.0, 0.8333, 0.4512], ["N", 1.0, 0.3333, 0.4512], ["Ga", 0.1667, 0.6667, 0.4114], ["Ga", 0.3333, 1.0, 0.4114], ["Ga", 0.1667, 0.1667, 0.4114], ["Ga", 0.3333, 0.5, 0.4114], ["Ga", 0.5, 0.8333, 0.4114], ["Ga", 0.5, 0.3333, 0.4114], ["Ga", 0.6667, 0.6667, 0.4114], ["Ga", 0.8333, 1.0, 0.4114], ["Ga", 0.6667, 0.1667, 0.4114], ["Ga", 0.8333, 0.5, 0.4114], ["Ga", 0.0, 0.8333, 0.4114], ["Ga", 1.0, 0.3333, 0.4114], ["N", 0.0, 0.5, 0.3985], ["N", 0.1667, 0.8333, 0.3985], ["N", 0.0, 0.0, 0.3985], ["N", 0.1667, 0.3333, 0.3985], ["N", 0.3333, 0.6667, 0.3985], ["N", 0.3333, 0.1667, 0.3985], ["N", 0.5, 0.5, 0.3985], ["N", 0.6667, 0.8333, 0.3985], ["N", 0.5, 0.0, 0.3985], ["N", 0.6667, 0.3333, 0.3985], ["N", 0.8333, 0.6667, 0.3985], ["N", 0.8333, 0.1667, 0.3985], ["Ga", 0.0, 0.5, 0.3587], ["Ga", 0.1667, 0.8333, 0.3587], ["Ga", 0.0, 0.0, 0.3587], ["Ga", 0.1667, 0.3333, 0.3587], ["Ga", 0.3333, 0.6667, 0.3587], ["Ga", 0.3333, 0.1667, 0.3587], ["Ga", 0.5, 0.5, 0.3587], ["Ga", 0.6667, 0.8333, 0.3587], ["Ga", 0.5, 0.0, 0.3587], ["Ga", 0.6667, 0.3333, 0.3587], ["Ga", 0.8333, 0.6667, 0.3587], ["Ga", 0.8333, 0.1667, 0.3587], ["N", 0.1667, 0.6667, 0.3457], ["N", 0.3333, 1.0, 0.3457], ["N", 0.1667, 0.1667, 0.3457], ["N", 0.3333, 0.5, 0.3457], ["N", 0.5, 0.8333, 0.3457], ["N", 0.5, 0.3333, 0.3457], ["N", 0.6667, 0.6667, 0.3457], ["N", 0.8333, 1.0, 0.3457], ["N", 0.6667, 0.1667, 0.3457], ["N", 0.8333, 0.5, 0.3457], ["N", 0.0, 0.8333, 0.3457], ["N", 1.0, 0.3333, 0.3457], ["H", 0.3333, 1.0, 0.325], ["H", 0.1667, 0.1667, 0.325], ["H", 0.3333, 0.5, 0.325], ["H", 0.5, 0.8333, 0.325], ["H", 0.6667, 0.6667, 0.325], ["H", 0.6667, 0.1667, 0.325], ["H", 0.8333, 0.5, 0.325], ["H", 0.0, 0.8333, 0.325], ["H", 1.0, 0.3333, 0.325], ["Ga", 0.9983, 0.496, 0.999], ["Ga", 0.1668, 0.8341, 0.9989], ["Ga", 0.9994, 0.9973, 0.0007], ["Ga", 0.1657, 0.3317, 0.0002], ["Ga", 0.3306, 0.665, 0.9994], ["Ga", 0.3359, 0.1662, 0.9995], ["Ga", 0.4982, 0.4986, 0.0013], ["Ga", 0.6638, 0.8308, 0.0009], ["Ga", 0.5006, 0.997, 0.9999], ["Ga", 0.6649, 0.3327, 0.9994], ["Ga", 0.8324, 0.663, 0.0004], ["Ga", 0.835, 0.1685, 0.001], ["N", 0.1631, 0.6654, 0.012], ["N", 0.3334, 0.999, 0.0125], ["N", 0.1685, 0.1656, 0.0122], ["N", 0.3315, 0.4991, 0.0128], ["N", 0.4973, 0.8301, 0.0136], ["N", 0.4993, 0.3322, 0.0135], ["N", 0.6662, 0.6648, 0.0129], ["N", 0.8323, 0.9992, 0.0133], ["N", 0.666, 0.1664, 0.0124], ["N", 0.833, 0.4962, 0.0129], ["N", 0.0002, 0.8307, 0.0132], ["N", 0.0014, 0.3341, 0.0136], ["Ga", 0.1659, 0.6666, 0.052], ["Ga", 0.3331, 0.9997, 0.0523], ["Ga", 0.1673, 0.1667, 0.0524], ["Ga", 0.3329, 0.5002, 0.0526], ["Ga", 0.4994, 0.8329, 0.0528], ["Ga", 0.5, 0.3329, 0.0528], ["Ga", 0.6669, 0.6666, 0.0527], ["Ga", 0.8332, 1.0, 0.0528], ["Ga", 0.6663, 0.1668, 0.0524], ["Ga", 0.8336, 0.4993, 0.0524], ["Ga", 0.0004, 0.8328, 0.0526], ["Ga", 0.0004, 0.334, 0.0529], ["N", 0.0, 0.5, 0.0657], ["N", 0.1667, 0.8333, 0.0657], ["N", 0.0, 0.0, 0.0657], ["N", 0.1667, 0.3333, 0.0657], ["N", 0.3333, 0.6667, 0.0657], ["N", 0.3333, 0.1667, 0.0657], ["N", 0.5, 0.5, 0.0657], ["N", 0.6667, 0.8333, 0.0657], ["N", 0.5, 0.0, 0.0657], ["N", 0.6667, 0.3333, 0.0657], ["N", 0.8333, 0.6667, 0.0657], ["N", 0.8333, 0.1667, 0.0657], ["Ga", 0.0, 0.5, 0.1055], ["Ga", 0.1667, 0.8333, 0.1055], ["Ga", 0.0, 0.0, 0.1055], ["Ga", 0.1667, 0.3333, 0.1055], ["Ga", 0.3333, 0.6667, 0.1055], ["Ga", 0.3333, 0.1667, 0.1055], ["Ga", 0.5, 0.5, 0.1055], ["Ga", 0.6667, 0.8333, 0.1055], ["Ga", 0.5, 0.0, 0.1055], ["Ga", 0.6667, 0.3333, 0.1055], ["Ga", 0.8333, 0.6667, 0.1055], ["Ga", 0.8333, 0.1667, 0.1055], ["N", 0.1667, 0.6667, 0.1185], ["N", 0.3333, 1.0, 0.1185], ["N", 0.1667, 0.1667, 0.1185], ["N", 0.3333, 0.5, 0.1185], ["N", 0.5, 0.8333, 0.1185], ["N", 0.5, 0.3333, 0.1185], ["N", 0.6667, 0.6667, 0.1185], ["N", 0.8333, 1.0, 0.1185], ["N", 0.6667, 0.1667, 0.1185], ["N", 0.8333, 0.5, 0.1185], ["N", 0.0, 0.8333, 0.1185], ["N", 1.0, 0.3333, 0.1185], ["Ga", 0.1667, 0.6667, 0.1582], ["Ga", 0.3333, 1.0, 0.1582], ["Ga", 0.1667, 0.1667, 0.1582], ["Ga", 0.3333, 0.5, 0.1582], ["Ga", 0.5, 0.8333, 0.1582], ["Ga", 0.5, 0.3333, 0.1582], ["Ga", 0.6667, 0.6667, 0.1582], ["Ga", 0.8333, 1.0, 0.1582], ["Ga", 0.6667, 0.1667, 0.1582], ["Ga", 0.8333, 0.5, 0.1582], ["Ga", 0.0, 0.8333, 0.1582], ["Ga", 1.0, 0.3333, 0.1582], ["N", 0.0, 0.5, 0.1712], ["N", 0.1667, 0.8333, 0.1712], ["N", 0.0, 0.0, 0.1712], ["N", 0.1667, 0.3333, 0.1712], ["N", 0.3333, 0.6667, 0.1712], ["N", 0.3333, 0.1667, 0.1712], ["N", 0.5, 0.5, 0.1712], ["N", 0.6667, 0.8333, 0.1712], ["N", 0.5, 0.0, 0.1712], ["N", 0.6667, 0.3333, 0.1712], ["N", 0.8333, 0.6667, 0.1712], ["N", 0.8333, 0.1667, 0.1712], ["Ga", 0.0, 0.5, 0.2109], ["Ga", 0.1667, 0.8333, 0.2109], ["Ga", 0.0, 0.0, 0.2109], ["Ga", 0.1667, 0.3333, 0.2109], ["Ga", 0.3333, 0.6667, 0.2109], ["Ga", 0.3333, 0.1667, 0.2109], ["Ga", 0.5, 0.5, 0.2109], ["Ga", 0.6667, 0.8333, 0.2109], ["Ga", 0.5, 0.0, 0.2109], ["Ga", 0.6667, 0.3333, 0.2109], ["Ga", 0.8333, 0.6667, 0.2109], ["Ga", 0.8333, 0.1667, 0.2109], ["N", 0.1667, 0.6667, 0.2239], ["N", 0.3333, 1.0, 0.2239], ["N", 0.1667, 0.1667, 0.2239], ["N", 0.3333, 0.5, 0.2239], ["N", 0.5, 0.8333, 0.2239], ["N", 0.5, 0.3333, 0.2239], ["N", 0.6667, 0.6667, 0.2239], ["N", 0.8333, 1.0, 0.2239], ["N", 0.6667, 0.1667, 0.2239], ["N", 0.8333, 0.5, 0.2239], ["N", 0.0, 0.8333, 0.2239], ["N", 1.0, 0.3333, 0.2239], ["H", 0.3333, 1.0, 0.2446], ["H", 0.1667, 0.1667, 0.2446], ["H", 0.3333, 0.5, 0.2446], ["H", 0.5, 0.8333, 0.2446], ["H", 0.6667, 0.6667, 0.2446], ["H", 0.6667, 0.1667, 0.2446], ["H", 0.8333, 0.5, 0.2446], ["H", 0.0, 0.8333, 0.2446], ["H", 1.0, 0.3333, 0.2446], ["O", 0.8579, 0.176, 0.9638], ["Sc", 0.1668, 0.6625, 0.9359], ["O", 0.6608, 0.8667, 0.7261], ["O", 0.5264, 0.4002, 0.662], ["O", 0.1547, 0.8344, 0.6076], ["O", 0.1591, 0.9324, 0.8073], ["O", 0.1303, 0.3455, 0.7178], ["O", 0.3759, 0.3308, 0.913], ["O", 0.3351, 0.8302, 0.9202], ["O", 0.5649, 0.8527, 0.8291], ["O", 0.7623, 0.5704, 0.6449], ["O", 0.6593, 0.4882, 0.9175], ["Sc", 0.4506, 0.2551, 0.8773], ["Sc", 0.8285, 0.4887, 0.9377], ["Sc", 0.9798, 0.8123, 0.9423], ["O", 0.8233, 0.3092, 0.9169], ["O", 0.9932, 0.6612, 0.9211], ["O", 0.3496, 0.6454, 0.8666], ["Nb", 0.6751, 0.1571, 0.8984], ["Nb", 0.499, 0.8559, 0.7393], ["O", 0.6833, 0.241, 0.8031], ["Sc", 0.9788, 0.6734, 0.6269], ["O", 0.8667, 0.2754, 0.7516], ["Sc", 0.3283, 0.5103, 0.6352], ["O", 0.4924, 0.9808, 0.9628], ["O", 0.6293, 0.231, 0.866], ["Sc", 0.668, 0.6714, 0.9058], ["Sc", 0.9896, 0.2032, 0.8416], ["Nb", 0.6606, 0.6478, 0.626], ["O", 0.3802, 0.7373, 0.7063], ["Sc", 0.4461, 0.7266, 0.7968], ["O", 0.3135, 0.8797, 0.7538], ["Nb", 0.3972, 0.3131, 0.6907], ["O", 0.1471, 0.4751, 0.9172], ["O", 0.3223, 0.6718, 0.9624], ["O", 0.4193, 0.4553, 0.713], ["O", 0.2319, 0.5775, 0.6609], ["O", 0.1766, 0.3721, 0.8611], ["O", 0.4051, 0.2699, 0.8321], ["Sc", 0.4926, 0.0285, 0.6799], ["O", 0.2756, 0.0933, 0.8726], ["O", 0.3601, 0.6613, 0.6088], ["O", 0.5312, 0.0232, 0.7209], ["O", 0.4913, 0.6666, 0.912], ["Nb", 0.6493, 0.3467, 0.6434], ["O", 0.9714, 0.1557, 0.9177], ["O", 0.6572, 0.3416, 0.6065], ["O", 0.6645, 0.8138, 0.6076], ["O", 0.8393, 0.7125, 0.6039], ["O", 0.5028, 0.1535, 0.6493], ["Sc", 0.1091, 0.9289, 0.6844], ["Nb", 0.3057, 0.9227, 0.7921], ["O", 0.6597, 0.3516, 0.9621], ["Sc", 0.2977, 0.5395, 0.7231], ["O", 0.6559, 0.9903, 0.6625], ["O", 0.3965, 0.5355, 0.8113], ["Nb", 0.4947, 0.3502, 0.9415], ["Sc", 0.3132, 0.4875, 0.8939], ["O", 0.979, 0.9723, 0.964], ["O", 0.9849, 0.5281, 0.6081], ["O", 0.3691, 0.8658, 0.6549], ["Sc", 0.3633, 0.0018, 0.9397], ["Sc", 0.0781, 0.1891, 0.69], ["O", 0.3929, 0.1273, 0.7707], ["Sc", 0.7704, 0.967, 0.694], ["O", 0.4828, 0.4754, 0.9637], ["Sc", 0.3265, 0.9921, 0.626], ["O", 0.9933, 0.4789, 0.9605], ["Nb", 0.5206, 0.8023, 0.8652], ["Nb", 0.2139, 0.7046, 0.6828], ["O", 0.2052, 0.3402, 0.6087], ["Sc", 0.5132, 0.8414, 0.6302], ["Sc", 0.756, 0.1468, 0.7794], ["O", 0.5726, 0.932, 0.7748], ["O", 0.5371, 0.6709, 0.6497], ["Sc", 0.3631, 0.0586, 0.7311], ["O", 0.6909, 0.7996, 0.8736], ["O", 0.8813, 0.1754, 0.6948], ["O", 0.3666, 0.1731, 0.9615], ["O", 0.8098, 0.1579, 0.6084], ["O", 0.4867, 0.2142, 0.7033], ["O", 0.4461, 0.0401, 0.8182], ["O", 0.1699, 0.8466, 0.9603], ["Sc", 0.8286, 0.1745, 0.6461], ["O", 0.5307, 0.9699, 0.8735], ["O", 0.0698, 0.7365, 0.6667], ["Sc", 0.8266, 0.9948, 0.9462], ["O", 0.1616, 0.2262, 0.8204], ["O", 0.005, 0.1609, 0.6498], ["O", 0.1434, 0.3249, 0.9629], ["O", 0.6561, 0.8379, 0.9636], ["O", 0.8429, 0.6528, 0.9634], ["O", 0.1831, 0.0323, 0.6505], ["Sc", 0.4884, 0.8109, 0.9403], ["Sc", 0.5035, 0.229, 0.8021], ["O", 0.8092, 0.1371, 0.8691], ["O", 0.5167, 0.5079, 0.6066], ["O", 0.0195, 0.0355, 0.6045], ["O", 0.8436, 0.8504, 0.9175], ["O", 0.3985, 0.6647, 0.7561], ["O", 0.4755, 0.9677, 0.6059], ["O", 0.3118, 0.1542, 0.6067], ["O", 0.833, 0.1313, 0.8149], ["O", 0.5162, 0.169, 0.9146], ["O", 0.2913, 0.7565, 0.8038], ["Nb", 0.0139, 0.3155, 0.9384], ["O", 0.9938, 0.0393, 0.8573], ["Sc", 0.6508, 0.0995, 0.8367], ["Sc", 0.1743, 0.0624, 0.839], ["Sc", 0.955, 0.3518, 0.718], ["O", 0.2601, 0.3106, 0.6633], ["O", 0.4461, 0.4519, 0.8675], ["O", 0.948, 0.9648, 0.6916], ["Sc", 0.8578, 0.9946, 0.8867], ["Nb", 0.1498, 0.1586, 0.6277], ["O", 0.6818, 0.0001, 0.9163], ["Nb", 0.3228, 0.3937, 0.8363], ["O", 0.2248, 0.135, 0.7051], ["O", 0.1069, 0.5702, 0.7098], ["O", 0.7886, 0.3281, 0.6598], ["O", 0.2722, 0.9126, 0.6991]]}, "definitions": "The barrier for holes is the channel's valence edge less the insulator's, and that for electrons is the insulator's conduction edge less the channel's. By our own rule, the glass's valence edge passes over one filled level for every 20 anions, which in oxides usually puts it 0.2 to 0.7 eV under the highest, and with nitrogen can put it further. Its conduction edge passes over up to as many empty levels that are spread over fewer than ten atoms.", "run_times": ["r²SCAN and HSE06 on the channel's crystal (4 atoms): 11 s on 16 vCPUs (Intel Xeon).", "melt, quench and vibrations of the glass with PET-MAD, 6 runs (101 atoms): 1,791 to 2,035 s each on 4 vCPUs (AMD EPYC).", "r²SCAN relaxation of the glass in the DFT code, 6 runs (101 atoms): 154 to 974 s each on 16 vCPUs (AMD EPYC, Intel Xeon).", "levels of the glass in the DFT code, once with HSE06 and twice with dielectric-dependent PBE0, 6 runs (101 atoms): 238 to 1,320 s each on 16 vCPUs (AMD EPYC, Intel Xeon).", "melt and quench of the insulator on the channel with PET-MAD, 10 runs (289 atoms): 1,295 to 3,880 s each on 16 vCPUs (AMD EPYC).", "r²SCAN relaxation of the stack in the DFT code, 10 runs (379 atoms): 426 to 874 s each on 16 vCPUs (AMD EPYC, Intel Xeon)."]}